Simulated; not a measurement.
{"formula": "NaTlTe2", "space_group": "P-6m2", "property": "plasma frequency and Fermi velocity", "method": {"name": "r²SCAN+rVV10", "program": "The DFT code and BoltzTraP2 26.3.1", "known_error": "In our tests on 28 metals, its plasma frequencies missed the measured ones by 13% in the median and were mostly too high, most of all in the magnets Fe and FeSn, at 1.7 and 2.6 times the measured."}, "caution": "Some of these results are doubtful; see the notes after them.", "structure": {"cell": {"a": 4.962, "c": 6.57}, "sites": [["Na", "1a", 0, 0, 0], ["Tl", "1d", "1/3", "2/3", 0.5], ["Te", "2i", "2/3", "1/3", 0.2181]], "relaxed_in": "r²SCAN+rVV10", "starting_structure": "a calculated one, made by putting other elements into a structure from the Materials Project or the Crystallography Open Database and relaxing it with the learned potential PET-OMat"}, "values": {"plasma_frequency_eV": null, "rms_fermi_velocity_1e5_m_per_s": null, "resistivity_times_mean_free_path_1e-16_ohm_m2": null}, "ground_state": {"method": "r²SCAN+rVV10", "program": "dft", "energy_above_hull_meV_per_atom": 57, "magnetic_order": "none"}, "notes_on_the_results": {"notes": ["The sums over the Fermi surface are at 300 K, without spin–orbit coupling. The plasma frequency is Drude's, unscreened. All electrons are taken to have one mean free path λ, which isn't calculated. Correlations that make electrons heavier are left out. The figures below failed a check, so they are only a guide, and aren't given as values.", "The plasma frequency is 0.13 eV in the ab plane and 0.34 along c, with a root mean square of 0.22. The root-mean-square velocity is 3.65 × 10⁵ m/s. On their own k-mesh, these sums have 0.005 states per eV and atom at the Fermi level.", "The resistivity times λ is 8900 × 10⁻¹⁶ Ω m² in the ab plane and 2100 along c, with a harmonic mean of 4300. A product of over 999 isn't given as a value, since it is only rough, and the k-mesh's noise can make it far too low.", "With under 0.02 states per eV and atom at the Fermi level the sums are unsure, since the k-meshes may miss or misjudge such small pockets of carriers. The valence and conduction bands overlap by next to nothing, if at all, so the number of carriers depends strongly on the temperature.", "A plasma frequency under 0.2 eV may be mostly the k-mesh's noise.", "A check of the slopes at some points suggests that the interpolation makes the plasma frequency about 6% too low.", "The remaining notes are on the crystal's structure and ground state.", "The ground state's bands, in r²SCAN+rVV10, touch or overlap only slightly, and that functional can close a real gap.", "Spin–orbit coupling takes the ground state's density of states at the Fermi level from 0.01 to 0.04 per eV per atom."]}, "run_times": {"this_property": ["r²SCAN+rVV10 single point with band energies, 2 runs (4 atoms, 245 k-points): 14 s (bands at 56 k-points) and 16 s (bands at 126 k-points) on 4 vCPUs (Intel Xeon).", "r²SCAN+rVV10 single point with band energies, 15 runs (4 atoms, 245 k-points): from 8 s (bands at 320 k-points) to 71 s (bands at 3,676 k-points) on 16 vCPUs (Intel Xeon), summing to 7.3 min.", "BoltzTraP2, band interpolation and Boltzmann transport, 5 runs (4 atoms, 3 bands): from 3 s (56 irreducible k-points) to 34 s (1,995 irreducible k-points) on 4 vCPUs (AMD EPYC), summing to 50 s.", "BoltzTraP2, band interpolation and Boltzmann transport, 2 runs (4 atoms, 3 bands): 3.7 min (5,481 irreducible k-points) and 24 min (14,703 irreducible k-points) on 32 vCPUs (AMD EPYC).", "Together these used 17 vCPU-hours."]}}